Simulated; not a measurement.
{"formula": "Y2PdGe3", "space_group": "P6/mmm", "property": "Bader charges", "method": {"name": "r²SCAN, with Bader's analysis of the density", "program": "our DFT code", "known_error": "In our tests on over 100 crystals, our DFT code's and VASP's mean charges of an element differed by 0.01 e in the median, and by about 0.3 e at most, in perchlorates, where our DFT code's match a calculation with all the electrons."}, "notes": ["Sites are numbered by element in the order of the structure's list, and are given only where an element's atoms differ by 0.05 e or more.", "A Bader charge is not an oxidation state: in a salt it's usually smaller, and in an alloy it also counts how the atoms share the space.", "Our own script averages the atoms' charges, and gives any maximum of the density on a bond between two like atoms of a non-metal or metalloid to those atoms.", "Electrons between the atoms, as in an electride, count as an atom's unless the density has a maximum there."], "caution": "The crystal's structure or ground state is in some doubt; see the notes after the results.", "values": {"mean_charges_e": {"Y": 1.72, "Pd": -1.14, "Ge": -0.77}, "charges_of_unlike_sites_e": {"Y1": 1.64, "Y2": 1.74}, "mean_basin_volumes_Å3": {"Y": 16.2, "Pd": 23.6, "Ge": 22.6}}, "structure": {"cell": {"a": 8.374, "c": 4.076}, "sites": [["Y", "1a", 0, 0, 0], ["Y", "3f", 0.5, 0, 0], ["Pd", "2d", "1/3", "2/3", 0.5], ["Ge", "6m", 0.1677, 0.3354, 0.5]], "relaxed_in": "r²SCAN", "starting_structure": "a calculated one, made by putting other elements into a structure from the Materials Project or the Crystallography Open Database and relaxing it with the learned potential PET-OMat"}, "ground_state": {"method": "r²SCAN", "program": "our DFT code", "energy_above_hull_meV_per_atom": 7, "magnetic_order": "none"}, "notes_on_the_results": {"notes": ["The remaining notes are on the crystal's structure and ground state.", "Learned potentials relaxed some other structures of this formula and put them higher, and DFT didn't calculate them, so one may still be lower."]}, "run_times": {"this_property": ["Our DFT code, r²SCAN single point with Bader charges (12 atoms, 432 k-points): 35 s on 4 vCPUs (AMD EPYC)."]}}